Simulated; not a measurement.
{"material": "amorphous Ti₄₄Hf₃₂Y₂₄ oxide", "nominal_atomic_percent": {"Hf": 11.11, "O": 65.28, "Ti": 15.28, "Y": 8.33}, "how_its_cells_were_made": "The learned potential PET-MAD-S 1.6 cooled 6 melts of about 98 atoms (starting temperature 4200 to 4400 K) at 92 to 97 K/ps, with its pressure corrected to DFT's, to 45% of their starting temperature, and then to 300 K in a few ps. VASP, in r²SCAN+rVV10 without spin, then relaxed each glass's atoms and volume at 0 K. Springs kept the hot anions from pairing. So fast a quench leaves more disorder than a real glass has, and the composition may really crystallise or unmix.", "cell": "Number 3 of 6. One cell's values scatter about the glass's.", "atoms_in_the_cell": {"Hf": 11, "O": 64, "Ti": 15, "Y": 8}, "structure": {"method": "A learned potential's quench, last relaxed in r²SCAN+rVV10 by our DFT code.", "cubic_cell_side_angstrom": 10.635, "positions_angstrom": {"Hf": [[9.66, 1.46, 10.63], [8.97, 4.94, 1.94], [4.98, 9.05, 7.26], [1.41, 8.81, 0.88], [4.62, 1.55, 7.38], [10.35, 0.75, 3.04], [2.53, 7.29, 9.0], [7.44, 3.41, 9.06], [10.19, 0.67, 6.13], [1.9, 0.58, 9.14], [10.13, 8.14, 3.43]], "O": [[6.74, 8.2, 7.41], [2.43, 9.26, 9.55], [1.54, 4.3, 8.38], [9.01, 2.08, 8.74], [5.62, 7.1, 2.7], [6.39, 2.59, 7.51], [4.21, 3.73, 7.24], [1.3, 8.43, 4.76], [10.53, 4.71, 3.3], [4.8, 4.29, 4.69], [5.26, 5.83, 0.11], [0.56, 0.02, 7.73], [8.74, 0.87, 1.84], [6.4, 9.8, 3.12], [6.72, 5.14, 8.15], [8.16, 1.14, 5.72], [9.84, 2.35, 4.27], [10.49, 4.93, 0.51], [1.11, 0.5, 4.86], [9.33, 4.64, 8.63], [8.34, 3.12, 0.39], [4.36, 1.66, 5.33], [1.98, 3.23, 3.27], [5.29, 0.0, 8.51], [2.83, 0.58, 0.55], [2.78, 3.48, 0.68], [3.32, 1.96, 8.83], [4.19, 2.02, 2.67], [5.9, 10.31, 5.73], [8.65, 8.86, 2.07], [0.42, 4.99, 6.05], [3.2, 10.53, 6.94], [9.39, 10.03, 4.38], [5.79, 3.22, 10.19], [8.48, 10.38, 10.1], [7.79, 3.73, 2.95], [5.93, 6.11, 5.97], [2.5, 5.97, 5.43], [0.56, 1.83, 1.59], [3.47, 5.92, 7.93], [6.51, 1.78, 3.79], [0.35, 10.35, 10.45], [2.28, 3.24, 5.63], [0.41, 7.55, 10.09], [8.53, 6.61, 2.95], [0.69, 2.18, 9.6], [6.14, 0.59, 0.85], [0.63, 9.73, 2.47], [3.42, 8.46, 1.23], [6.45, 8.62, 0.48], [9.84, 7.11, 5.22], [8.96, 9.66, 6.88], [3.8, 8.33, 5.79], [7.47, 8.15, 4.78], [8.23, 6.06, 0.25], [7.61, 4.08, 5.69], [1.06, 7.55, 7.55], [2.7, 6.17, 0.01], [4.53, 8.05, 9.0], [3.6, 10.19, 3.85], [3.47, 5.82, 2.6], [8.82, 7.21, 8.59], [10.63, 2.58, 6.61], [0.73, 7.25, 2.12]], "Ti": [[7.91, 2.69, 4.57], [5.3, 0.33, 4.02], [0.93, 6.95, 5.86], [3.66, 2.97, 4.28], [10.57, 3.28, 8.28], [4.28, 6.77, 1.3], [7.57, 10.06, 1.0], [7.17, 7.98, 2.96], [2.52, 2.04, 1.63], [9.72, 6.07, 9.85], [2.49, 4.68, 6.85], [2.56, 9.83, 5.26], [5.87, 4.38, 6.51], [7.77, 9.87, 5.57], [0.58, 3.67, 4.76]], "Y": [[6.4, 2.58, 1.59], [9.94, 9.12, 8.8], [1.59, 5.1, 1.82], [4.39, 6.58, 4.53], [3.91, 4.25, 9.58], [8.03, 6.61, 6.48], [4.62, 9.91, 10.54], [6.62, 7.08, 9.48]]}}, "density": {"method": "The volume that VASP's r²SCAN+rVV10 gave after the learned potential's quench.", "known_error": "It was 4% from the measured density (root mean square) in 45 oxide glasses and dense films.", "g_per_cm3": 6.1}, "thermal_conductivity": {"method": "Calculated by the harmonic theory of Allen and Feldman, in r²SCAN+rVV10 without spin, by our plane-wave PAW DFT code. That relaxed the cell's atoms again at its volume, to 0.003 eV/Å, and found its force constants by perturbation theory, at 500 eV and Γ. They were interpolated to 4×4×4 wavevectors, with the long-ranged forces of the Born charges. A mode's diffusivity sums its couplings to the others by the heat flux, and we gave that sum's delta function a Gaussian's standard deviation of 1.2 meV, which is four spacings of the lower half of the modes. The modes have Bose–Einstein statistics, and the structure is frozen at every temperature. Anharmonicity, the long free paths of sound waves, any electrons' heat and a film's interfaces are left out.", "known_error": "It usually reads low, and it failed its check on films. For about 55 bulk oxide glasses at room temperature, it gave a median 0.8 of the measured value, and 0.65 to 1.1 for eight in ten. About a quarter of those were measured as diffusivities, which we multiplied by our own heat capacities. For 19 oxide and nitride films the median was 0.8 too, but that range was 0.5 to 1.6, and it predicted the changes between one laboratory's films no better than assuming none. In–Zn and In–Ga–Zn oxides read 0.45 to 0.75, and no oxide of Hf or Zr could be checked. Other temperatures are nearly unchecked, and the cold values can be much lower still, as Si₃N₄'s was at 100 K.", "at_300_k_w_per_m_k": 0.894, "along_x_y_and_z_at_300_k_w_per_m_k": [0.927, 0.887, 0.869], "by_temperature_w_per_m_k": {"100 K": 0.416, "150 K": 0.595, "200 K": 0.728, "250 K": 0.825, "300 K": 0.894, "400 K": 0.982, "500 K": 1.03, "600 K": 1.06}}, "dielectric_response": {"method": "Perturbation theory in r²SCAN+rVV10 by our DFT code, on a shifted 2×2×2 mesh, with the ions' part from the harmonic modes at Γ. One soft mode can dominate that part in a cell.", "known_error": "These weren't themselves checked against measurements. In 356 oxide cells both constants were a median 2% above those of a method in VASP, whose static constant erred by about 25% against measured oxides. That one was 1.6 to 1.8 times too high for five of nine films with much La or Zr, and only 0.4 to 0.6 of the four highest measured constants, those of Nb₂O₅, SrTa₂O₆, LaLuO₃ and a bismuth borate.", "electronic_dielectric_constant": 4.67, "static_dielectric_constant": 21.8, "mean_born_charges_e": {"Hf": 5.0, "O": -2.5, "Ti": 4.85, "Y": 4.08}}, "run_times": ["r²SCAN+rVV10 relaxation, perturbation theory with a field and Allen–Feldman sums in our DFT code (98 atoms): 606 s on 16 vCPUs (AMD EPYC)."]}